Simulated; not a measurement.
{"formula": "Ca4PdO6", "space_group": "R-3c", "property": "core-level shift in X-ray photoemission", "of": {"line": "O 1s", "reference": "IrO₂, in space group 136"}, "method": {"name": "r²SCAN without spin–orbit coupling, with a core electron taken out of one atom in a supercell of 44 atoms, and the valence electrons relaxed (ΔSCF). Our own script subtracts the reference crystal's result", "program": "VASP 6.6.1, with our DFT code and pydefect 0.10.1 for a charged supercell's images", "known_error": "In our tests on 16 lines of oxides with a gap, 11 shifts were 0.4 to 1.5 eV above the measured ones, by 1.1 on average, and the others, which were Ti's and those of the narrow-gap Bi₂O₂Se, were up to 0.8 below them."}, "notes": ["The hole leaves the supercell charged. The screening part includes a correction of +0.54 eV for its periodic images, with the electrons' permittivity of 4.6 to 4.9 that our DFT code gives in r²SCAN.", "Counted from the valence band's top, as the known error's measurements of such crystals are too, a shift tells as much of that top as of the atom's charge. Counted from the Fermi level, as most spectra are, the line would lie higher by up to that top's real distance from the conduction band. The top is r²SCAN's, whose error differs between kinds of state, so a small shift between two crystals with unlike tops may be the functional's.", "A positive shift is a higher binding energy than the reference's. The initial-state part is from the level's depth in the ground state, and the screening part is positive where the hole is screened less well than in the reference. Satellites, vibrations and surfaces are left out.", "The level's depth is from the crystal's own cell, and the screening part from two runs of the supercell with the same settings, with the hole and without. There the hole's atom is a species of its own, and the others may have softer PAW files.", "The reference was calculated at its measured structure.", "The remaining notes are on the crystal's structure and ground state.", "In our tests on compounds of Rh, Ir, Pd, Pt or Au with oxygen or a halogen, the gap in r²SCAN was typically 30 to 50% narrower than HSE06's, which may itself be too wide."], "structure": {"cell": {"a": 9.28, "c": 11.182}, "sites": [["Ca", "6a", 0, 0, 0.25], ["Ca", "18e", 0.3662, 0, 0.25], ["Pd", "6b", 0, 0, 0], ["O", "36f", 0.0331, 0.1917, 0.3957]], "relaxed_in": "r²SCAN", "starting_structure": "a calculated one from the Materials Project"}, "values": {"binding_energy_from_the_valence_band_top_eV": 528.02, "binding_energy_shift_eV": -1.98, "initial_state_part_eV": -3.13, "screening_part_eV": 1.15, "counted_from": "the valence band's top", "reference_counted_from": "the Fermi level"}, "ground_state": {"method": "r²SCAN", "program": "our DFT code", "energy_above_hull_meV_per_atom": 0, "magnetic_order": "none"}, "run_times": {"this_property": ["Our DFT code, r²SCAN DFPT permittivity and Born charges with their ground state (22 atoms, 80 k-points, 80-point k-mesh for the density and further k-points of its own for the field's response): 22 s on 16 vCPUs (AMD EPYC).", "pydefect, image-charge correction: 1 s on 4 vCPUs (Intel Xeon).", "Its runs, timed or not, include those on its reference."]}}